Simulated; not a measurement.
{"formula": "Sr2Cu(BO3)2", "space_group": "P2_1/c", "property": "surface energy and band edges", "of": {"face": "(2 1 -1)", "termination": "O (out of BO2), with O (out of BO) at 0.21 Å, B (out of BO) at 1.28 Å, BO (out of BO2) at 1.59 Å and Sr2O2 at 1.85 Å beneath it as cut"}, "method": {"name": "r²SCAN on a slab, with HSE06 for the band edges that are marked so", "program": "dft", "known_error": "Magnets with a gap are untested, and on ten faces of other crystals ionisation energies were on average 0.8 eV too low in r²SCAN and 0.4 eV off in HSE06, and up to 1.7 and 1.1 too low."}, "notes": ["The slab was started in the crystal's magnetic order, and no other was tried at the face.", "The band edges are the crystal's own, and leave out the face's states in the gap.", "The moments are sizes, for each element's outermost atoms, however deep those lie. Each is within a sphere whose radius is about 0.4 of its atom's shortest bond, so a change in that bond at the face changes the value by that alone.", "The cut isn't flat, but goes round some atoms.", "The cut breaks 22.1 Sr–O (2.51 to 3.12 Å) and 2.0 Cu–O (1.95 Å) bonds per nm², for the two new faces together.", "The slab's atoms weren't shaken in DFT, so any distortion that orders the orbitals at the face may have been missed. In our tests with a U on six faces whose ions have a choice of orbitals, shaking lowered two surface energies, by 12 and 23%.", "The slab is bare and stoichiometric. A learned potential (PET-OMat) chose its cut and starting positions, from which r²SCAN relaxed it, with its middle held. A reconstruction may have been missed.", "The remaining notes are on the crystal's structure and ground state.", "r²SCAN can choose the wrong magnetic order, or give one to a crystal that really has none."], "caution": "Some of these results are doubtful; see the notes after them.", "structure": {"cell": {"a": 5.727, "b": 8.822, "c": 6.011, "beta": 116.65}, "sites": [["Sr", "4e", 0.3287, 0.1047, 0.6614], ["Cu", "2a", 0, 0, 0], ["B", "4e", 0.1971, 0.7481, 0.3396], ["O", "4e", 0.0353, 0.1864, 0.1853], ["O", "4e", 0.2058, 0.5941, 0.8186], ["O", "4e", 0.4116, 0.6632, 0.3846]], "relaxed_in": "r²SCAN", "starting_structure": "a measured one from the Crystallography Open Database", "slab": {"atoms": 132, "thickness_A": 16.3, "surface_cell": {"a": 10.68, "b": 10.76, "gamma": 60.2}}}, "values": {"surface_energy_J_per_m2": 0.78, "ionisation_energy_eV": 4.61, "electron_affinity_eV": 3.04, "ionisation_energy_hse06_eV": 5.67, "electron_affinity_hse06_eV": 1.91, "gap_at_face_eV": 1.39, "filled_surface_states_above_valence_top_eV": 0.17, "tensile_surface_stress_averaged_over_directions_N_per_m": 0.1, "outer_atoms_move_out_from_slab_middle_A": {"O": -1.33}, "moment_within_spheres_of_topmost_atoms_μB": {"Cu": 0.66}, "their_moment_within_spheres_in_the_crystal_μB": {"Cu": 0.66}}, "ground_state": {"method": "r²SCAN", "program": "dft", "energy_above_hull_meV_per_atom": 0, "magnetic_order": "ferromagnetic", "kind_of_order_is_decided_in_this_method": false}, "notes_on_the_results": {"notes": ["Relaxing moves O atoms by up to 2.9 Å, so the values are of a face that has rearranged, and may no longer end as it was cut.", "The remaining notes are on the crystal's structure and ground state.", "The magnetic order is undecided, since the lowest states are too close to rank with confidence.", "The gap depends on the order: in r²SCAN and on the same k-points, another state, with opposed spins and no net moment, has a gap that is 0.13 eV wider.", "Without a U, the gap in r²SCAN of a compound with moments on an open d shell can be several times too narrow."]}, "run_times": {"this_property": ["The learned potential PET-OMat, first guess at the structure, which DFT may not use (22 atoms): 10 s on 4 vCPUs (AMD EPYC).", "The learned potential PET-OMat, screening and relaxations of candidate slabs, 4 runs: from 3.1 min (at most 96 atoms, 1 face) to 8.2 min (at most 96 atoms, 14 faces) on 16 vCPUs, summing to 22 min.", "r²SCAN relaxation in a fixed cell, 8 runs (spin-polarised, cell with vacuum): from 62 s (44 atoms, 6 k-points, 8 steps) to 4.1 min (132 atoms, 6 k-points, 11 steps) on 16 vCPUs (AMD EPYC), summing to 17 min.", "r²SCAN single point, 17 runs (spin-polarised): from 10 s (22 atoms, 60 k-points) to 3.8 min (132 atoms, 12 k-points, cell with vacuum) on 16 vCPUs (AMD EPYC), summing to 19 min.", "r²SCAN single point with band energies, 4 runs (spin-polarised, cell with vacuum): from 2.9 min (66 atoms, 20 k-points, bands at 22 k-points) to 7.2 min (132 atoms, 12 k-points, bands at 17 k-points) on 16 vCPUs (AMD EPYC), summing to 21 min.", "r²SCAN single point with band energies (22 atoms, 32 k-points, bands at 1 k-point, spin-polarised): 22 s on 4 vCPUs (AMD EPYC).", "HSE06 single point, 5 runs (spin-polarised): from 42 s (22 atoms, 32 k-points) to 6.1 min (88 atoms, 4 k-points, cell with vacuum) on 16 vCPUs (AMD EPYC), summing to 19 min.", "Together these used 26 vCPU-hours.", "These runs were for 4 cuts of its faces together."]}}